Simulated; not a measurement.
{"formula": "Ru3Ir", "space_group": "Pmmn", "property": "Bader charges", "method": {"name": "r²SCAN, with Bader's analysis of the density", "program": "our DFT code", "known_error": "In our tests on over 100 crystals, our DFT code's and VASP's mean charges of an element differed by 0.01 e in the median, and by about 0.3 e at most, in perchlorates, where our DFT code's match a calculation with all the electrons."}, "notes": ["A Bader charge is not an oxidation state: in a salt it's usually smaller, and in an alloy it also counts how the atoms share the space.", "Our own script averages the atoms' charges, and gives any maximum of the density on a bond between two like atoms of a non-metal or metalloid to those atoms.", "Electrons between the atoms, as in an electride, count as an atom's unless the density has a maximum there.", "The values leave out spin–orbit coupling."], "structure": {"origin_choice": 2, "cell": {"a": 4.284, "b": 5.425, "c": 4.7}, "sites": [["Ru", "2a", 0.25, 0.25, 0.1683], ["Ru", "4e", 0.25, 0.5007, 0.6658], ["Ir", "2b", 0.25, 0.75, 0.1667]], "relaxed_in": "r²SCAN", "starting_structure": "a calculated one from the Alexandria database"}, "values": {"mean_charges_e": {"Ru": 0.13, "Ir": -0.4}, "mean_basin_volumes_Å3": {"Ru": 13.1, "Ir": 15.3}}, "ground_state": {"method": "r²SCAN", "program": "our DFT code", "energy_above_hull_meV_per_atom": 0, "magnetic_order": "none"}, "run_times": {"this_property": ["Our DFT code, r²SCAN single point with Bader charges (8 atoms, 784 k-points): 30 s on 4 vCPUs (AMD EPYC)."]}}